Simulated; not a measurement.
{"formula": "Pt9SnSb2", "space_group": "P2/m", "property": "orbital make-up of the electronic states", "method": {"name": "r²SCAN, with Löwdin's projections of the states", "program": "our DFT code", "known_error": "In our tests on 61 crystals, our DFT code and VASP agreed within 0.05 eV on a centre and 1 point on a share nine times in ten, but another choice of orbitals often changes a share by 10 to 60% of itself, and typically moves a centre by 0.1 eV, or by 0.3 for an early metal's d and 0.7 for a metal's p."}, "notes": ["Our DFT code projects the states on free atoms' orbitals, made orthogonal by Löwdin's method, and our own script averages over energy, so counts and shares are approximate.", "A shell's centre is the mean energy of the middle 80% of its filled states, over all its element's atoms, and its marks are the means around their 10% and 90% points. Its count includes its share of the bonds, so a formally empty shell has one too.", "Energies are from the Fermi level, and states are counted down to −12 eV, or −17 for Sn 5s, Sn 5p, Sb 5s and Sb 5p. A shell may have gaps between its marks, so its centre is a mean and needn't be a level. Weight in a distant band can pull a mark far out, and the centre too.", "Densities of states are of both spins, and are converged to about 5%, except beside narrow peaks and in dips. Those at the Fermi level are averaged over about 0.1 eV, so beside a steep edge they take in its tail.", "The rest of the states lies in shells that aren't named, such as most elements' outer s, or in no orbital, as between the atoms. Most metals' empty p shells aren't projected on, so their neighbours' counts and shares take in part of that weight.", "These states are calculated without spin–orbit coupling, which would split Pt 5d, Sb 5p and Sn 5p."], "caution": "The crystal's structure or ground state is in some doubt; see the notes after the results.", "values": {"filled_shells": {"Pt 5d": {"electrons_per_atom": 9.1, "centre_eV": -3.56, "lower_mark_eV": -6.1, "upper_mark_eV": -1.3}, "Sn 5s": {"electrons_per_atom": 1.4, "centre_eV": -8.59, "lower_mark_eV": -10.9, "upper_mark_eV": -1.5}, "Sn 5p": {"electrons_per_atom": 2.5, "centre_eV": -5.67, "lower_mark_eV": -8.0, "upper_mark_eV": -2.7}, "Sb 5s": {"electrons_per_atom": 1.7, "centre_eV": -10.4, "lower_mark_eV": -12.4, "upper_mark_eV": -2.1}, "Sb 5p": {"electrons_per_atom": 3.0, "centre_eV": -5.78, "lower_mark_eV": -7.9, "upper_mark_eV": -1.9}}, "states_at_the_fermi_level_per_eV_per_atom": 0.47, "mean_states_per_eV_per_atom_in_ranges_from_the_fermi_level": {"−1.5 to 0 eV": 0.56, "−0.3 to 0 eV": 0.48, "0 to 0.3 eV": 0.48, "0 to 1.5 eV": 0.5}, "shares_at_the_fermi_level_percent": {"Pt 5d": 69, "Sb 5p": 17, "Sb 5s": 3, "Sn 5p": 2, "Sn 5s": 1, "the rest": 8}, "states_at_the_fermi_level_per_eV_per_atom_of_its_element": {"Pt 5d": 0.43, "Sn 5s": 0.041, "Sn 5p": 0.11, "Sb 5s": 0.079, "Sb 5p": 0.49}}, "structure": {"cell": {"a": 4.082, "b": 3.906, "c": 12.618, "beta": 94.13}, "sites": [["Pt", "1a", 0, 0, 0], ["Pt", "1e", 0.5, 0.5, 0], ["Pt", "1f", 0, 0.5, 0.5], ["Pt", "2m", 0.0374, 0, 0.6583], ["Pt", "2n", 0.0764, 0.5, 0.821], ["Pt", "2n", 0.4537, 0.5, 0.3361], ["Sn", "1g", 0.5, 0, 0.5], ["Sb", "2m", 0.4518, 0, 0.166]], "relaxed_in": "r²SCAN", "starting_structure": "a calculated one from the Alexandria database"}, "ground_state": {"method": "r²SCAN", "program": "our DFT code", "energy_above_hull_meV_per_atom": 106, "magnetic_order": "none"}, "notes_on_the_results": {"notes": ["Within 1.5 eV of the Fermi level the density of states, per eV and atom and averaged over about 0.1 eV, is highest (1.04) at the lower end of that range. Within 1.5 eV of the Fermi level it is lowest (0.32) at +1.25 eV.", "The remaining notes are on the crystal's structure and ground state.", "Started from a learned potential's guess instead, DFT relaxes the crystal into another form, with space group P2/m and 16.86 Å³ per atom, which is 15 meV per atom lower, and which the energy above the hull doesn't count."]}, "run_times": {"this_property": ["Our DFT code, r²SCAN single point with density of states (12 atoms, 243 k-points, 1,632-point k-mesh for the density of states): 89 s on 16 vCPUs (Intel Xeon)."]}}